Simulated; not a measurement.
{"molecule": "SiF4(NMe3)", "what": "The cross section and rate for the ionisation of tetrafluoro(trimethylamine)silicon by electrons, with its polarisability, in the gas", "formula": "C3H9F4NSi", "ligands": {"NMe3": "trimethylamine"}, "about": "Each species is calculated as one molecule in vacuum, in its lowest form found. Molecules are chosen to fill series, and some have never been made.", "series": ["The ions of MF4(NMe3), in the gas", "The ions of SiF4L (L neutral), in the gas"], "method": {"structure": "The lowest form found of the neutral, a singlet, from starts that the learned potential OrbMol-v2 proposed. It was relaxed in ωB97X-D3(BJ), in PySCF.", "cross_section": "The binary-encounter-Bethe (BEB) model of Kim and Rudd (Phys. Rev. A 50, 3954), a formula with no fitted constant, on the binding and kinetic energies of Hartree–Fock orbitals from PySCF 2.15.1. Those are in def2-TZVP. The level with the largest share (98%) of the orbital that ωB97X-D3(BJ)'s ion lacks is moved to ωB97M-V's vertical ionisation energy, as is any that lies above that, and the others keep Hartree–Fock's energies, which are often too deep. The rates depend strongly on those levels, so they're rougher than the peak. It's the total over all the ions that a collision gives, but leaves out excitation followed by autoionisation. Orbitals of like energies are listed together. Atoms beyond Ne have that basis uncontracted, and SBKJC core potentials, after Huo and Kim (Chem. Phys. Lett. 319, 576). Ionisation from those cores is left out.", "on_G₀W₀'s_levels": "The same sum, on ωB97X-D3(BJ)'s orbitals in that basis, with their binding energies from PySCF's G₀W₀ (density-fitted, by analytic continuation), and with no level moved. Each estimates a band of the photoelectron spectrum, without spin–orbit coupling, though beyond about 20 eV a real band often breaks up into satellites. Levels that DFT puts deeper than 40 eV only keep DFT's energies, and are marked so. A level's make-up is Löwdin's, in the free atoms' orbitals.", "dipole_and_polarisability": "ωB97M-V without its VV10 term, in PySCF, with all electrons in x2c-TZVPPall and diffuse functions. The polarisability is the electronic part alone, from the dipole in small static fields."}, "checks_against_measurements": ["On 13 measured peak cross sections of main-group molecules (etchants, CO2 and halides of Si, Ga, Ge and Sn), BEB on Hartree–Fock's levels is off by a mean of 1.54 Å² (20.6%), and it misses the limits that were set beforehand (20% in values, 50% in their differences, and 85% of those with the right sign). Its mean signed error is -9.8%, and its largest is 3.71 Å². Its differences between related molecules are 38% off, and 10 of the 11 that are clearly not zero have the right sign. On those 13, BEB on G₀W₀'s levels is off by 22.7%, and misses the limits too. On 7 more (alcohols, oxides of nitrogen and C2H2), which are too few to judge, the two are off by 12.5% and 20.6%, or 16.1% and 19.5% with a rough value for SiMe4.", "The rates, and the cross sections away from the peak, aren't checked.", "On 240 measured photoelectron bands up to 20 eV, of 50 small closed-shell molecules with no metal (matched in order), G₀W₀ is off by a mean of 0.24 eV (1.6%) and at most 1.0 eV, which passes the limit of 3% that was set beforehand. On 58 measured first bands of closed shells, many with heavy atoms, G₀W₀ is off by a mean of 0.15 eV (1.3%) and at most 0.5 eV, which passes the limit of 3% that was set beforehand. Radicals' aren't checked.", "On 16 measured polarisabilities (of hydrides, halides, three metallocenes and OsO4), ωB97M-V is off by a mean of 0.31 Å³ (3.6%), which passes the limit of 6% that was set beforehand, as do its trends. It had no case like this one, so this counts as unchecked."], "vertical_ionisation_energy_eV": {"ωB97M-V": 11.17, "PBE0-D3(BJ)": 10.98, "r²SCAN-D4": 10.74, "B2GP-PLYP-D3(BJ)": 11.25}, "Hartree–Fock_orbitals_[binding_eV,kinetic_eV,electrons]": [[12.7, 47.2, 2, "moved to the ionisation energy"], [14.7, 36.4, 4], [15.1, 31.6, 2], [15.9, 31.9, 4], [16.1, 87.2, 4], [16.8, 80.1, 2], [17.4, 84.4, 2], [17.7, 57.6, 4], [18.1, 61.0, 2], [18.2, 77.9, 4], [18.9, 55.8, 4], [19.8, 74.7, 4], [20.3, 51.6, 2], [21.8, 64.1, 2], [23.6, 39.8, 2], [27.0, 37.0, 4], [35.0, 46.9, 2], [41.8, 105.1, 2], [43.3, 101.4, 6], [307.0, 435.9, 6], [425.5, 602.0, 2], [714.9, 1013.3, 8]], "BEB_cross_section_Å²": {"12 eV": 0.065, "15 eV": 0.336, "20 eV": 2.31, "30 eV": 7.25, "50 eV": 12.5, "70 eV": 14.4, "100 eV": 15.0, "200 eV": 13.1, "500 eV": 8.28, "1000 eV": 5.18}, "its_peak": {"eV": 98, "Å²": 15.0}, "BEB_rate_coefficient_for_Maxwellian_electrons_m³_per_s": {"kT = 2 eV": {"value": 7.1e-17, "with_the_methods'_highest_and_lowest_ionisation_energies": [6.9e-17, 8.5e-17]}, "kT = 3 eV": {"value": 9.1e-16, "with_the_methods'_highest_and_lowest_ionisation_energies": [9e-16, 9.9e-16]}, "kT = 5 eV": {"value": 9.1e-15, "with_the_methods'_highest_and_lowest_ionisation_energies": [9.1e-15, 9.5e-15]}, "kT = 10 eV": {"value": 6.9e-14, "with_the_methods'_highest_and_lowest_ionisation_energies": [6.8e-14, 7e-14]}}, "on_G₀W₀'s_levels": {"G₀W₀_levels_[binding_eV,kinetic_eV,electrons,make-up]": [[11.6, 53.2, 2, "49% N 2p"], [14.0, 86.4, 4, "91% F 2p"], [14.1, 42.0, 6, "46% C 2p, 28% H 1s"], [14.9, 84.6, 2, "90% F 2p"], [15.0, 46.9, 4, "40% C 2p, 29% F 2p"], [15.2, 72.9, 2, "75% F 2p"], [15.8, 77.5, 4, "90% F 2p"], [16.2, 65.8, 6, "69% F 2p"], [17.3, 36.3, 4, "43% C 2p, 21% H 1s"], [17.7, 73.5, 4, "84% F 2p"], [18.3, 45.3, 2, "36% F 2p, 26% C 2p"], [19.6, 59.4, 2, "54% F 2p"], [21.3, 39.7, 2, "32% H 1s, 23% C 2s"], [24.1, 38.1, 4, "46% C 2s, 30% H 1s"], [30.1, 48.0, 2, "44% N 2s, 24% C 2s"], [36.0, 105.9, 2, "89% F 2s"], [37.2, 101.3, 6, "85% F 2s"], [280.9, 435.5, 6, "99% C 1s", "DFT's"], [394.3, 601.4, 2, "100% N 1s", "DFT's"], [673.1, 1012.8, 8, "100% F 1s", "DFT's"]], "BEB_cross_section_Å²": {"12 eV": 0.0237, "15 eV": 0.422, "20 eV": 3.29, "30 eV": 8.93, "50 eV": 14.6, "70 eV": 16.6, "100 eV": 17.1, "200 eV": 14.8, "500 eV": 9.29, "1000 eV": 5.79}, "its_peak": {"eV": 95, "Å²": 17.2}, "BEB_rate_coefficient_for_Maxwellian_electrons_m³_per_s": {"kT = 2 eV": 8.6e-17, "kT = 3 eV": 1.2e-15, "kT = 5 eV": 1.2e-14, "kT = 10 eV": 8.4e-14}, "agreement": "Its first level, at 11.63 eV, is 4% above ωB97M-V's vertical ionisation energy. Its peak is 14% above that on Hartree–Fock's levels, and its rate at kT = 3 eV is 30% above theirs."}, "in_ωB97M-V": {"dipole_moment_D": 6.11, "mean_polarisability_Å³": 10.4}, "atoms_in_ωB97X-D3(BJ)_Å": "Si 0.000 0.000 0.000; F -0.847 0.539 1.252; F -0.781 -0.438 -1.332; F 0.443 1.456 -0.536; F 1.490 -0.547 0.240; C -2.053 -2.011 0.711; N -0.577 -1.900 0.707; C -0.075 -2.100 2.085; C -0.018 -2.957 -0.166; H -2.431 -1.872 -0.309; H -2.356 -3.004 1.082; H -2.474 -1.235 1.361; H -0.375 -3.094 2.456; H 1.019 -2.024 2.089; H -0.492 -1.325 2.740; H 1.077 -2.887 -0.167; H -0.389 -2.818 -1.189; H -0.321 -3.951 0.202", "run_times": ["ωB97X-D3(BJ) relaxations of a neutral species, with its vibrations, and its single points in four functionals and with spin–orbit coupling, and its ions at that structure, its Hartree–Fock orbitals and its dipole in small fields, in PySCF (18 atoms): 764 s on 8 vCPUs (AMD EPYC).", "ωB97X-D3(BJ) single points of a neutral and its cation, with the neutral's Hartree–Fock orbitals and G0W0 levels, in PySCF (18 atoms): 76 s on 8 vCPUs (AMD EPYC)."]}